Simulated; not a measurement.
{"series": "Ions by the loss of F from InFBrₙ, in the gas", "what_changes": "the number of Br ligands, n", "about": "These values are gathered from the members' own records, and the series may have further members that aren't given here. A pair of members is compared in the methods that have both. The methods disagree on it if two put it in opposite orders, each by more than any stated margin, and it's otherwise too close to tell if one is within that margin. Signs are counted likewise. A percentage is null where the mean size is within the margin. Agreement between methods doesn't show that they're right.", "quantities": [{"quantity": "the threshold at 0 K of dissociative attachment, with the electron on what is lost, in eV", "methods_and_checks": ["A threshold is the least energy that an electron has to bring for the parts at rest, with no barrier or resonance calculated, and a negative one means that the step gives out energy. Single points in PySCF, in a triple-zeta basis with diffuse functions (quadruple zeta for CCSD(T)), on ωB97X-D3(BJ) structures, with a shared spin–orbit shift and, unless the value is vertical, zero-point energy. A member may never have been made. Each ion has the lowest form that any start reached. Other isomers weren't searched for, and may lie lower. Thresholds of attachment aren't checked against measurements."], "members": [{"member": "e⁻ + InF → In + F⁻", "ωB97M-V": 2.01, "PBE0-D3(BJ)": 2.0, "r²SCAN-D4": 2.1, "B2GP-PLYP-D3(BJ)": 2.0, "CCSD(T)": 2.03}, {"member": "e⁻ + InFBr → InBr + F⁻", "ωB97M-V": -0.56, "PBE0-D3(BJ)": -0.49, "r²SCAN-D4": -0.33, "B2GP-PLYP-D3(BJ)": -0.69, "CCSD(T)": -0.62}, {"member": "e⁻ + InFBr2 → InBr2 + F⁻", "ωB97M-V": 1.14, "PBE0-D3(BJ)": 1.06, "r²SCAN-D4": 1.11, "B2GP-PLYP-D3(BJ)": 1.03, "CCSD(T)": 1.18}], "agreement": {"margin": 0.05, "all methods": {"on_each_member's_sign": {"agree": 3, "disagree": 0}, "on_each_pair's_order": {"agree": 3, "disagree": 0}}, "PBE0-D3(BJ) against ωB97M-V": {"on_each_member's_sign": {"agree": 3, "disagree": 0}, "on_each_pair's_order": {"agree": 3, "disagree": 0}, "mean_difference": -0.00667, "mean_absolute_difference_as_percent_of_the_mean_size": 4.3, "mean_absolute_difference_in_changes_between_members_as_percent_of_their_mean_size": 5.8}, "r²SCAN-D4 against ωB97M-V": {"on_each_member's_sign": {"agree": 3, "disagree": 0}, "on_each_pair's_order": {"agree": 3, "disagree": 0}, "mean_difference": 0.0967, "mean_absolute_difference_as_percent_of_the_mean_size": 9.4, "mean_absolute_difference_in_changes_between_members_as_percent_of_their_mean_size": 10.1}, "B2GP-PLYP-D3(BJ) against ωB97M-V": {"on_each_member's_sign": {"agree": 3, "disagree": 0}, "on_each_pair's_order": {"agree": 3, "disagree": 0}, "mean_difference": -0.0833, "mean_absolute_difference_as_percent_of_the_mean_size": 6.7, "mean_absolute_difference_in_changes_between_members_as_percent_of_their_mean_size": 4.7}, "CCSD(T) against ωB97M-V": {"on_each_member's_sign": {"agree": 3, "disagree": 0}, "on_each_pair's_order": {"agree": 3, "disagree": 0}, "mean_difference": 0.0, "mean_absolute_difference_as_percent_of_the_mean_size": 3.2, "mean_absolute_difference_in_changes_between_members_as_percent_of_their_mean_size": 3.9}}}, {"quantity": "the threshold at 0 K of dissociative ionisation, in eV", "methods_and_checks": ["A threshold is the least energy that an electron has to bring for the parts at rest, with no barrier or resonance calculated, and a negative one means that the step gives out energy. Single points in PySCF, in a triple-zeta basis with diffuse functions (quadruple zeta for CCSD(T)), on ωB97X-D3(BJ) structures, with a shared spin–orbit shift and, unless the value is vertical, zero-point energy. A member may never have been made. Each ion has the lowest form that any start reached. Other isomers weren't searched for, and may lie lower. The check that follows covers only the members that are marked as within it. On 16 measured thresholds of dissociative ionisation (of halomethanes, three hydrides and three carbonyls), ωB97M-V is off by a mean of 0.25 eV (2.1%), which passes the limit of 3% that was set beforehand, as do its trends."], "members": [{"member": "e⁻ + InF → In⁺ + F + 2 e⁻", "ωB97M-V": 11.11, "PBE0-D3(BJ)": 11.04, "r²SCAN-D4": 11.3, "B2GP-PLYP-D3(BJ)": 11.09, "CCSD(T)": 11.13}, {"member": "e⁻ + InFBr → InBr⁺ + F + 2 e⁻", "ωB97M-V": 11.98, "PBE0-D3(BJ)": 11.87, "r²SCAN-D4": 12.11, "B2GP-PLYP-D3(BJ)": 11.89, "CCSD(T)": 11.98}, {"member": "e⁻ + InFBr2 → InBr2⁺ + F + 2 e⁻", "ωB97M-V": 12.27, "PBE0-D3(BJ)": 12.11, "r²SCAN-D4": 12.33, "B2GP-PLYP-D3(BJ)": 12.19, "CCSD(T)": 12.33}], "agreement": {"margin": 0.05, "all methods": {"on_each_member's_sign": {"agree": 3, "disagree": 0}, "on_each_pair's_order": {"agree": 3, "disagree": 0}}, "PBE0-D3(BJ) against ωB97M-V": {"on_each_member's_sign": {"agree": 3, "disagree": 0}, "on_each_pair's_order": {"agree": 3, "disagree": 0}, "mean_difference": -0.113, "mean_absolute_difference_as_percent_of_the_mean_size": 1.0, "mean_absolute_difference_in_changes_between_members_as_percent_of_their_mean_size": 7.8}, "r²SCAN-D4 against ωB97M-V": {"on_each_member's_sign": {"agree": 3, "disagree": 0}, "on_each_pair's_order": {"agree": 3, "disagree": 0}, "mean_difference": 0.127, "mean_absolute_difference_as_percent_of_the_mean_size": 1.1, "mean_absolute_difference_in_changes_between_members_as_percent_of_their_mean_size": 11.2}, "B2GP-PLYP-D3(BJ) against ωB97M-V": {"on_each_member's_sign": {"agree": 3, "disagree": 0}, "on_each_pair's_order": {"agree": 3, "disagree": 0}, "mean_difference": -0.0633, "mean_absolute_difference_as_percent_of_the_mean_size": 0.5, "mean_absolute_difference_in_changes_between_members_as_percent_of_their_mean_size": 6.0}, "CCSD(T) against ωB97M-V": {"on_each_member's_sign": {"agree": 3, "disagree": 0}, "on_each_pair's_order": {"agree": 3, "disagree": 0}, "mean_difference": 0.0267, "mean_absolute_difference_as_percent_of_the_mean_size": 0.2, "mean_absolute_difference_in_changes_between_members_as_percent_of_their_mean_size": 5.2}}}, {"quantity": "the threshold at 0 K of dissociative attachment, with the electron on what remains, in eV", "methods_and_checks": ["A threshold is the least energy that an electron has to bring for the parts at rest, with no barrier or resonance calculated, and a negative one means that the step gives out energy. Single points in PySCF, in a triple-zeta basis with diffuse functions (quadruple zeta for CCSD(T)), on ωB97X-D3(BJ) structures, with a shared spin–orbit shift and, unless the value is vertical, zero-point energy. A member may never have been made. Each ion has the lowest form that any start reached. Other isomers weren't searched for, and may lie lower. Thresholds of attachment aren't checked against measurements."], "members": [{"member": "e⁻ + InF → In⁻ + F", "note": "One determinant may give only part of the spin–orbit lowering of the free In⁻, so thresholds that produce it may be too high.", "ωB97M-V": 5.11, "PBE0-D3(BJ)": 4.85, "r²SCAN-D4": 4.94, "B2GP-PLYP-D3(BJ)": 5.12, "CCSD(T)": 5.07}, {"member": "e⁻ + InFBr → InBr⁻ + F", "ωB97M-V": 2.24, "PBE0-D3(BJ)": 2.13, "r²SCAN-D4": 2.31, "B2GP-PLYP-D3(BJ)": 2.16, "CCSD(T)": 2.18}, {"member": "e⁻ + InFBr2 → InBr2⁻ + F", "ωB97M-V": 1.17, "PBE0-D3(BJ)": 1.07, "r²SCAN-D4": 1.21, "B2GP-PLYP-D3(BJ)": 1.06, "CCSD(T)": 1.15}], "agreement": {"margin": 0.05, "all methods": {"on_each_member's_sign": {"agree": 3, "disagree": 0}, "on_each_pair's_order": {"agree": 3, "disagree": 0}}, "PBE0-D3(BJ) against ωB97M-V": {"on_each_member's_sign": {"agree": 3, "disagree": 0}, "on_each_pair's_order": {"agree": 3, "disagree": 0}, "mean_difference": -0.157, "mean_absolute_difference_as_percent_of_the_mean_size": 5.5, "mean_absolute_difference_in_changes_between_members_as_percent_of_their_mean_size": 4.1}, "r²SCAN-D4 against ωB97M-V": {"on_each_member's_sign": {"agree": 3, "disagree": 0}, "on_each_pair's_order": {"agree": 3, "disagree": 0}, "mean_difference": -0.02, "mean_absolute_difference_as_percent_of_the_mean_size": 3.3, "mean_absolute_difference_in_changes_between_members_as_percent_of_their_mean_size": 6.1}, "B2GP-PLYP-D3(BJ) against ωB97M-V": {"on_each_member's_sign": {"agree": 3, "disagree": 0}, "on_each_pair's_order": {"agree": 3, "disagree": 0}, "mean_difference": -0.06, "mean_absolute_difference_as_percent_of_the_mean_size": 2.3, "mean_absolute_difference_in_changes_between_members_as_percent_of_their_mean_size": 3.0}, "CCSD(T) against ωB97M-V": {"on_each_member's_sign": {"agree": 3, "disagree": 0}, "on_each_pair's_order": {"agree": 3, "disagree": 0}, "mean_difference": -0.04, "mean_absolute_difference_as_percent_of_the_mean_size": 1.4, "mean_absolute_difference_in_changes_between_members_as_percent_of_their_mean_size": 1.0}}}]}